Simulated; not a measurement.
{"property": "XPS core-level shifts at a defect", "host": "zinc-blende BAs", "formula": "BAs", "space_group": "F-43m", "defect": "an interstitial H", "symbol": "H_i(+1)", "charge": 1, "method": "Every value is calculated by DFT, and not measured, in the plane-wave PAW program VASP 6.6.1. The cell has 216 sites, on a lattice from r²SCAN in our DFT code, with one mean-value k-point, a cutoff of 320 eV and the PAW files As_GW, B_GW and H. The start is the lowest state of this charge in an earlier search of many sites, shapes and spins, in r²SCAN and HSE06. Its relaxation is in the meta-GGA r²SCAN, as a closed shell. That state's bonds, charges and core levels are used to choose at most three atoms, within 5.5 Å of the defect. On that structure, r²SCAN, the screened hybrid HSE06 and the GGA PBEsol give each one's binding energy as the difference of two total energies (ΔSCF), without and with a whole core hole. Its electron leaves the cell, the valence electrons relax, and the atoms and the other core electrons are held. The hole has no spin, and there is no spin–orbit coupling. Such an energy holds a constant of the PAW file, so only its shift is given, from a reference in the same supercell. Our own code aligns each cell with the perfect one by its far atoms' core levels, and takes out the potential of a charged defect's images, as Kumagai and Oba's point charges (Phys. Rev. B 89, 195205) in the crystal's calculated static permittivity. The warm-ups start from neutral atoms' density, which in a charged cell draws a harmless warning from VASP's mixer (BRMIX).", "definitions": "A positive shift is to a higher binding energy. It's that between two peaks of one sample, with one Fermi level, in the limit of few defects. A defect that moves the Fermi level also moves all the peaks together, which isn't counted. A charged defect's own potential is counted, with no screening by free carriers or by a nearby defect of the other sign. The initial-state part is from the Kohn–Sham core level in the ground state, and the screening part is the rest, which is negative where the electrons screen the hole better than at the reference. The final state is the one that an SCF with a closed shell reached, and there are no satellites, widths or intensities. Few atoms lie beside a dilute defect, so a shift doesn't show that its peak could be seen. A small v is a vacancy.", "lab_check": "This method missed its lab check, whose mark was a mean miss of 25%. On 36 shifts of a host's atom with one or two known bonds changed, r²SCAN's mean miss was 0.63 eV, or 56% of the measured shifts' mean size (59% in HSE06 and 52% in PBEsol). Of the 34 that were measured at 0.3 eV or more, it gave 33 the right sign and 1 almost no shift, but it gave the smaller shift of Si–H in silicon the wrong sign. All are lines of O, C, Si, Ge or As, so no metal's line was checked, and none was measured at a lone defect in a bulk crystal. They are of the same bond at a surface, at an interface or in a film, where its strain, screening and charge differ. Our shift was too large in 13 of the 14 where our defect was charged (mostly O–H), and too small in 15 of the 22 where it was neutral. On 6 shifts between two forms of a guest, mostly in heavily doped or implanted samples, r²SCAN's mean miss was 2.55 eV (89%), with every sign right. Most of that miss is from two shifts in SiO₂ between forms of opposite charge, which it made about 2.5 times too large.", "known_error": "In our tests in r²SCAN, a cell about twice as large moved 35 shifts at 16 charged defects by a mean 0.02 eV (1.5% of their mean size) and at most 0.08, and 12 shifts at 6 neutral ones by a mean 0.04 eV (6%) and at most 0.15, at a deep defect in silicon. A cutoff of 600 eV with harder PAW files for the light elements moved 20 shifts by a mean 0.01 eV (0.7%). Like atoms' core levels in the perfect cells differ by up to 0.04 eV, and mostly by under 0.01, so a shift of under 0.1 eV means little. Searching 61 defects again, with three times the random moves, found a lower state at 7 of their 183 stable charges (4%).", "notes": ["H has no core level.", "With one k-point, atoms that should be alike beside a deep defect in silicon can differ in their places and shifts, and the most shifted of them is the one given. This host has shown the same error.", "This PAW file for As freezes the shallow 3d shell that holds the hole, which can put its shifts off, above all beside O or F. ", "In our test on one pair of gas molecules, the frozen core of this PAW file for B made the B 1s shift 7% larger than all-electron ΔSCF's in PySCF."], "lines": [{"line": "As 3d", "atom": "As3", "which": "an As that is bonded to H, and is on or near a site of its own, 1.6 Å from the nearest part of the defect", "neighbours_in_r²SCAN": "1 H at 1.61 Å and 3 B at 2.03 to 2.04 Å", "against": "the line of As in the perfect crystal", "no_value": {"r²SCAN": "With the core hole, the far atoms feel about half of the usual charge or less, by a rough test of ours. So unless a filled defect level is only polarised, the valence band may have given the defect much of an electron, leaving a hole spread over the cell, whose energy this cell can't give."}}, {"line": "B 1s", "atom": "B2", "which": "the B whose bonds the defect changes most, or one of several such, which is on or near a site of its own, 1.3 Å from the nearest part of the defect", "neighbours_in_r²SCAN": "1 H at 1.27 Å and 3 As at 2.03 to 2.06 Å", "against": "the line of B in the perfect crystal", "no_value": {"r²SCAN": "With the core hole, the far atoms feel about half of the usual charge or less, by a rough test of ours. So unless a filled defect level is only polarised, the valence band may have given the defect much of an electron, leaving a hole spread over the cell, whose energy this cell can't give."}}], "structure_in_r²SCAN": {"shape": "One H lies between the sites, with 1 B at 1.27 Å. Of the host's other atoms, these have drawn apart: B–As from 2.07 to 2.75 Å.", "largest_force_eV_per_Å": 0.03, "triplet_above_the_closed_shell_at_this_structure_and_k_point_eV": 0.96, "nearest_and_most_shifted_atoms": {"columns": "atom, x, y and z (Å from the defect's middle), and initial-state shift (eV; As 3d and B 1s) from its own site in the perfect crystal, or for one of the defect's own atoms from its reference", "rows": ["H1 0.000 0.000 0.000 –", "B2 1.026 -0.515 0.535 +0.73", "As3 -0.546 1.084 -1.062 +1.47", "As4 -0.334 -1.605 1.626 +0.52", "B5 -1.591 -0.329 -2.097 +0.58", "B6 -1.590 2.117 0.352 +0.59", "As7 2.086 -1.568 -0.845 +0.46", "As8 2.084 0.868 1.589 +0.46", "B9 0.883 2.099 -2.077 +0.66", "B10 -1.528 -2.728 0.355 +0.43", "B11 -1.529 -0.333 2.750 +0.43", "As12 -2.736 -1.520 -0.836 +0.44", "As13 -2.736 0.857 1.542 +0.44", "B14 0.846 -2.726 -2.035 +0.40", "B15 0.845 2.057 2.748 +0.40", "As16 -0.341 -1.523 -3.243 +0.42", "As17 -0.362 3.287 -3.266 +0.52"]}, "primitive_cell_Å": ["2.3922 -2.3922 0.0000", "-2.3922 0.0000 -2.3922", "2.3922 2.3922 0.0000"], "supercell_matrix": [[-3, 0, 3], [-3, 0, -3], [-3, -6, -3]], "nearest_image_Å": 14.4}, "run_times": ["r²SCAN relaxation in VASP, with core levels and a triplet's single point (217 atoms): 437 s on 16 vCPUs (Intel Xeon).", "r²SCAN relaxation of the perfect cell in VASP, with core levels (216 atoms): 388 s on 16 vCPUs (AMD EPYC).", "r²SCAN single point in VASP, and its Bader charges in critic2 (216 atoms): 219 s on 16 vCPUs (Intel Xeon).", "r²SCAN single points without a core hole and with each, in VASP, from a semilocal warm-up, 3 runs (216 to 217 atoms): 342 to 471 s each on 16 vCPUs (AMD EPYC, Intel Xeon)."]}